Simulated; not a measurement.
{"formula": "YbBeH4", "space_group": "C2/c", "property": "Bader charges", "method": {"name": "r²SCAN, with Bader's analysis of the density", "program": "our DFT code", "known_error": "In our tests on over 100 crystals, our DFT code's and VASP's mean charges of an element differed by 0.01 e in the median, and by about 0.3 e at most, in perchlorates, where our DFT code's match a calculation with all the electrons."}, "notes": ["A Bader charge is not an oxidation state: in a salt it's usually smaller, and in an alloy it also counts how the atoms share the space.", "Our own script averages the atoms' charges, and gives any maximum of the density on a bond between two like atoms of a non-metal or metalloid to those atoms.", "Electrons between the atoms, as in an electride, count as an atom's unless the density has a maximum there.", "The values leave out spin–orbit coupling.", "The remaining notes are on the crystal's structure and ground state.", "r²SCAN binds trivalent Yb too weakly, by about 0.6 eV for each Yb atom beyond its usual error, and divalent YbCl₂ by 0.4, in our tests against measurement."], "caution": "The crystal's structure or ground state is in some doubt; see the notes after the results.", "values": {"mean_charges_e": {"Yb": 1.57, "Be": 1.62, "H": -0.8}, "mean_basin_volumes_Å3": {"Yb": 15.4, "Be": 2.0, "H": 8.9}}, "structure": {"cell": {"a": 4.092, "b": 11.081, "c": 4.744, "beta": 98.64}, "sites": [["Yb", "4e", 0, 0.133, 0.25], ["Be", "4e", 0, 0.3965, 0.25], ["H", "8f", 0.0297, 0.3167, 0.0098], ["H", "8f", 0.22, 0.0363, 0.6397]], "relaxed_in": "r²SCAN", "starting_structure": "a guess, made by putting other elements into another crystal's structure, and relaxing or resizing it with learned potentials"}, "ground_state": {"method": "r²SCAN", "program": "our DFT code", "energy_above_hull_meV_per_atom": 0, "magnetic_order": "none"}, "notes_on_the_results": {"notes": ["The remaining notes are on the crystal's structure and ground state.", "r²SCAN puts ytterbium's filled 4f states too high, which often closes a gap. In that functional the crystal's electrons nearly fill whole bands, so the real one may well be a semiconductor.", "Spin–orbit coupling takes the ground state's density of states at the Fermi level from 0.10 to 1.21 per eV per atom. So large a change may come from a sharp peak, and is then unreliable."]}, "run_times": {"this_property": ["Our DFT code, r²SCAN single point with Bader charges (12 atoms, 864 k-points): 7 s on 16 vCPUs (AMD EPYC)."]}}